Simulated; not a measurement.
{"formula": "NiTiMoO6", "space_group": "P4_2nm", "property": "orbital make-up of the electronic states", "method": {"name": "r²SCAN+U (U = 2.4 eV on Ni, 1.4 eV on Ti and 2.7 eV on Mo), with Löwdin's projections of the states", "program": "our DFT code", "known_error": "In our tests on eleven compounds of Cr to Ni, VASP's U, which acts on other orbitals than our DFT code's, gave the d states 1 to 9 points more of the valence edge, in one made the lowest empty state another band's, and moved the d states' centre up by up to 0.4 eV and the anion's p down by up to 0.6 in the five where those were compared, while another choice of orbitals often changes a share by 10 to 60% of itself."}, "notes": ["Our DFT code projects the states on free atoms' orbitals, made orthogonal by Löwdin's method, and our own script averages over energy, so counts and shares are approximate.", "A shell's centre is the mean energy of the middle 80% of its filled states, over all its element's atoms, and its marks are the means around their 10% and 90% points. Its count includes its share of the bonds, so a formally empty shell has one too.", "What a shell has below the lowest energy that is counted, as in the 2s bands of N, O and F, is left out, so its count can be short.", "Energies are from the valence-band top, and states are counted down to −12 eV. A shell may have gaps between its marks, so its centre is a mean and needn't be a level. Weight in a distant band can pull a mark far out, and the centre too.", "The U lowers the filled states of the shell that it acts on and raises the empty ones, so these figures depend on its size.", "The shares of the highest filled and the lowest empty state are means over any states that are degenerate with them. Those within 0.3 eV can differ, since a flatter band nearby can outweigh that state.", "The rest of the states lies in shells that aren't named, such as most elements' outer s, or in no orbital, as between the atoms. Most metals' empty p shells aren't projected on, so their neighbours' counts and shares take in part of that weight.", "The remaining notes are on the crystal's structure and ground state.", "In our tests on oxides of divalent Mn or Ni, the gap in r²SCAN with a U was mostly too narrow, by up to 1.8 eV.", "r²SCAN+U can choose the wrong magnetic order, or give one to a crystal that really has none."], "values": {"filled_shells": {"Ni 3d": {"electrons_per_atom": 8.2, "centre_eV": -2.58, "lower_mark_eV": -5.2, "upper_mark_eV": -0.8}, "Ti 3d": {"electrons_per_atom": 1.8, "centre_eV": -3.61, "lower_mark_eV": -5.7, "upper_mark_eV": -1.4}, "Mo 4d": {"electrons_per_atom": 3.2, "centre_eV": -4.72, "lower_mark_eV": -6.1, "upper_mark_eV": -2.1}, "O 2p": {"electrons_per_atom": 4.9, "centre_eV": -2.94, "lower_mark_eV": -5.6, "upper_mark_eV": -0.7}}, "shares_within_0.3_eV_of_the_valence_band_top_percent": {"O 2p": 79, "Ni 3d": 17, "Ti 3d": 1, "Mo 4d": 1, "the rest": 2}, "shares_within_0.3_eV_of_the_conduction_band_bottom_percent": {"Mo 4d": 52, "Ti 3d": 26, "O 2p": 17, "Ni 3d": 2, "the rest": 3}, "shares_of_the_highest_filled_state_percent": {"O 2p": 96, "Ni 3d": 3}, "shares_of_the_lowest_empty_state_percent": {"Mo 4d": 50, "Ti 3d": 33, "O 2p": 12, "Ni 3d": 2, "the rest": 2}}, "structure": {"cell": {"a": 4.645, "c": 8.86}, "sites": [["Ni", "2a", 0, 0, 0], ["Ti", "2a", 0, 0, 0.3286], ["Mo", "2a", 0, 0, 0.6661], ["O", "4c", 0.189, 0.189, 0.5027], ["O", "4c", 0.2018, 0.2018, 0.82], ["O", "4c", 0.2061, 0.2061, 0.1729]], "relaxed_in": "r²SCAN+U (U = 2.4 eV on Ni, 1.4 eV on Ti and 2.7 eV on Mo)", "starting_structure": "a calculated one from the Alexandria database"}, "ground_state": {"method": "r²SCAN+U", "program": "our DFT code", "energy_above_hull_meV_per_atom": 57, "magnetic_order": "antiferromagnetic"}, "run_times": {"this_property": ["Our DFT code, r²SCAN+U single point with density of states (36 atoms, 54 k-points, 504-point k-mesh for the density of states, spin-polarised): 4.5 min on 16 vCPUs (AMD EPYC)."]}}